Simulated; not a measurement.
{"step": "MoH2Cp2* → MoHCp2* + H*", "abbreviations": {"Cp": "cyclopentadienyl, C5H5"}, "face": "Mo(321)", "about": "Part of a network of reactions for the thermal atomic layer deposition of Mo on itself. The slab was cut from the crystal at rev-vdW-DF2's lattice (a = 3.149 Å), and is 8.2 Å thick, with its lowest 45% of atoms held. It has narrow (110) terraces, between close-packed steps. In rev-vdW-DF2's tests of this slab with Cl, CO and an adatom, a finer k-mesh than the energies' moved an energy of adsorption by up to 0.02 eV (0.9%), a wider cell (where the site was the same) by 0.010 eV (0.5%), and more held layers by 0.007 eV (0.4%), where the percentages are of those energies' mean size.", "method": "Plane-wave PAW DFT in our DFT code. rev-vdW-DF2 made the structures and vibrations, from starts that learned potentials proposed, and r²SCAN+rVV10, optB88-vdW and RPBE are single points on those structures. optB88-vdW is close kin to rev-vdW-DF2, so their agreement shows little, and RPBE has no dispersion, so it binds large fragments too weakly. A star marks what is adsorbed. Each fragment is alone in its cell on a clean face, where a film that grows is crowded and rough. Energies are electronic, with no zero-point energy unless they say so. The slab is Mo99, with its lowest 45 atoms held, in a cell of 1.67 nm² by 25 Å, with a dipole correction. Its k-mesh is 2×2 shifted for structures and 2×2 shifted for energies, which are extrapolated from a Gaussian smearing of 0.2 eV. Each energy had a search for lower electronic states. rev-vdW-DF2's also tested for a magnet, and the other methods have spin only where it found one. Wavenumbers are with the slab held still, so by the reduced mass the stretch of a bond to one of its atoms is too low, by up to about half where that atom is much the lighter. Reactants and products are each at their lowest found, and apart, from runs that aren't among those timed here. For a metal complex that any cycle doses, a whole silane, H2, O2, O3 and N2O, that is only among the forms in which it lands from the gas. Free molecules and solids were relaxed in rev-vdW-DF2 too, in cells and meshes of their own, and each method has one cutoff for them and the slab. Atoms count as bonded within 1.22 times the sum of their covalent radii plus 0.1 Å, and hollows of different stacking aren't told apart.", "search": "The learned potential PET-MAD began 18 scans and 40 guesses with the bonds half made, and refined the lowest, which it also tried at 24 other places. Another learned potential climbed from 32 copies of the lowest tops. DFT tried 3 of the lowest paths, and a lower one may exist. Moves between sites and conformers are taken to be faster than the step. One calculator jumped between all these structures, which is the likely cause of any warning on its trajectory's energy.", "known_errors": ["Against 15 barriers of small molecules on Ru, Rh, Ir and NiAl, derived from measurements (three are those of functionals that match molecular beams, one of them RPBE), the mean absolute error was 0.41 eV (46% of the mean size) in rev-vdW-DF2, 0.50 (55%) in r²SCAN+rVV10, 0.35 (39%) in optB88-vdW and 0.16 (18%) in RPBE. On average rev-vdW-DF2 put the 7 from the gas 0.56 eV (77%) too low, the 5 splittings on the surface 0.29 eV (31%) too low and the 3 recombinations 0.28 eV (22%) too high. In rev-vdW-DF2, 29 differences between them of over 0.2 eV (0.87 on average) were 58% off, and 86% had the right sign. So rev-vdW-DF2 missed our pass mark (0.2 eV and 25%, with differences under 50% off and 85% right in sign). RPBE met it. Trends between faces are barely tested. No measured case had a halogen, a precursor or a large ligand, or was on Mo or a silicide.", "In all 26 whole reactions that were checked against tabulated enthalpies (of metal halides, carbonyls and RuO₄), all four methods put the way from the gaseous precursor to the film too far uphill, by a mean 1.6 to 1.9 eV a molecule (47% to 57% of the mean size). Their spread doesn't show this error, and how it's shared among the steps is unknown.", "A random 162 steps were searched again on PET-MAD alone, about three times as hard and from another seed. In rev-vdW-DF2 its top was over 0.1 eV lower (about 14% of a typical barrier) in 24, and that much higher in 11. Only 10 of the lower ones were converged saddles that lead to the products, and those were at most 0.5 eV lower.", "As a test of the program alone, VASP made r²SCAN+rVV10 single points on the same structures for 1099 steps of smaller fragments without spin. Its barriers differed from our DFT code's by a mean 0.004 eV (0.6% of their mean size), and by at most 0.03."], "outcome": "The top is a saddle that was converged on DFT's forces, with a negative curvature along its mode. DFT relaxations from its two sides gave the structures before and after it. Those could stop at 0.05 eV/Å, so either may be a shelf and no true minimum.", "top_above_the_reactants_eV": {"rev-vdW-DF2": 0.08, "r²SCAN+rVV10": 0.06, "optB88-vdW": 0.16, "RPBE": 0.1, "range": "0.10 eV, of values near zero (0.10 eV without RPBE)"}, "top_above_the_free_molecule_eV": {"rev-vdW-DF2": -4.48, "r²SCAN+rVV10": -5.0, "optB88-vdW": -4.15, "RPBE": -2.1, "range": "2.90 eV, 74% of their mean size (0.85 eV without RPBE)", "signs": "agree"}, "reaction_energy_eV": {"rev-vdW-DF2": -1.11, "r²SCAN+rVV10": -1.23, "optB88-vdW": -1.01, "RPBE": -0.83, "range": "0.40 eV, 38% of their mean size (0.22 eV without RPBE)", "signs": "agree"}, "rates": {"about": "By transition-state theory, at kT/h over the highest in free energy of the top and the two sides, with no tunnelling, diffusion or count of equivalent paths. Where two fragments meet, a constant is per site, and is to be multiplied by both coverages. The adsorbate's atoms vibrate harmonically on a rigid slab, with imaginary modes and those under 50 cm⁻¹ raised to that, which understates the entropy of what is loosely bound.", "°C": [200, 300, 400], "forward": {"rev-vdW-DF2_zero_point_change_to_the_top_eV": -0.11, "rev-vdW-DF2_prefactor_over_the_top_at_300_°C_per_s": "4.0e+12", "log10_rate_constant_per_s": {"rev-vdW-DF2": [12.9, 12.9, 12.9], "r²SCAN+rVV10": [13.0, 13.0, 13.0], "optB88-vdW": [11.9, 12.1, 12.2], "RPBE": [12.6, 12.6, 12.7], "range": [1.1, 0.9, 0.8], "range_without_RPBE": [1.1, 0.9, 0.8]}}, "backward": {"rev-vdW-DF2_zero_point_change_to_the_top_eV": -0.01, "rev-vdW-DF2_prefactor_over_the_top_at_300_°C_per_s": "1.2e+13", "log10_rate_constant_per_s": {"rev-vdW-DF2": [0.5, 2.7, 4.3], "r²SCAN+rVV10": [-0.7, 1.8, 3.5], "optB88-vdW": [0.7, 2.8, 4.4], "RPBE": [3.2, 4.9, 6.2], "range": [3.9, 3.1, 2.7], "range_without_RPBE": [1.4, 1.0, 0.9]}}, "from_the_gas": {"about": "Of an ideal gas that is trapped at every collision, and then either leaves or takes this step, on 15 sites a nm².", "collisions_per_site_and_s_at_10_Pa": [5300.0, 4900.0, 4500.0], "log10_chance_per_collision": {"rev-vdW-DF2": [0.0, 0.0, 0.0], "r²SCAN+rVV10": [0.0, 0.0, 0.0], "optB88-vdW": [0.0, 0.0, 0.0], "RPBE": [0.0, 0.0, 0.0], "range": [0.0, 0.0, 0.0], "range_without_RPBE": [0.0, 0.0, 0.0]}}}, "in_rev-vdW-DF2": {"apart": {"MoH2Cp2*": "Mo to 6 Mo; C to 1 Mo (×3); C to 3 Mo (×2); C to 2 Mo; H to 1 Mo (×2)", "MoHCp2*": "Mo to 6 Mo; C to 1 Mo (×6); C to 3 Mo (×2); H to 1 Mo (×2); H to 2 Mo", "H*": "H to 2 Mo"}, "along_the_path": {"before": {"eV_against_the_top_on_the_structures_mesh": -0.03, "parting_Mo1–H23_Å": 1.89, "bonded": "Mo to 6 Mo; C to 1 Mo (×4); C to 3 Mo; C to 2 Mo; H to 1 Mo; H to 2 Mo (×2)"}, "top": {"eV_against_the_top_on_the_structures_mesh": 0.0, "parting_Mo1–H23_Å": 2.17, "bonded": "Mo to 6 Mo; C to 1 Mo (×4); C to 3 Mo; C to 2 Mo; H to 1 Mo; H to 2 Mo (×2)"}, "after": {"eV_against_the_top_on_the_structures_mesh": -0.07, "parting_Mo1–H23_Å": 2.74, "bonded": "Mo to 6 Mo; C to 1 Mo (×4); C to 3 Mo; C to 2 Mo; H to 1 Mo (×2); H to 3 Mo"}}, "at_the_top": {"bonds_to_the_slab_Å": {"Mo1–Mo(s)": [2.78, 2.82, 2.92, 3.11, 3.25, 3.3], "C2–Mo(s)": [2.14], "C4–Mo(s)": [2.42, 2.48, 2.58], "C6–Mo(s)": [2.2], "C8–Mo(s)": [2.34], "C10–Mo(s)": [2.5, 2.53], "C20–Mo(s)": [2.34], "H21–Mo(s)": [2.05], "H22–Mo(s)": [1.97, 2.13], "H23–Mo(s)": [1.95, 1.95]}, "own_bonds_Å": {"C2–C4": 1.48, "Mo1–C6": 2.39, "C4–C6": 1.51, "Mo1–H7": 2.06, "C6–C8": 1.48, "C2–C10": 1.47, "C8–C10": 1.45, "Mo1–C12": 2.36, "Mo1–C14": 2.34, "C12–C14": 1.41, "Mo1–C16": 2.32, "C14–C16": 1.44, "Mo1–C18": 2.31, "C16–C18": 1.43, "Mo1–C20": 2.33, "C12–C20": 1.44, "C18–C20": 1.45, "C20–H21": 1.15, "Mo1–H22": 1.91, "Mo1–H23": 2.17}, "bader_charge_e": -1.66, "bader_charges_e": {"Mo1": 0.8, "C2": -0.23, "C4": -0.31, "C6": -0.35, "C8": -0.19, "C10": -0.22, "C12": -0.12, "C14": -0.12, "C16": -0.14, "C18": -0.16, "C20": -0.29}, "work_function_eV": {"clean": 4.46, "with_it": 3.73}, "d_band_centre_of_the_bonded_atoms_when_clean_eV": -0.19, "largest_move_of_a_slab_atom_Å": 0.16, "wavenumbers_cm-1": "456i 52 92 106 112 135 154 167 186 190 203 295 299 315 338 352 488 551 571 573 578 622 667 721 733 768 772 783 797 811 820 825 853 861 877 909 928 937 947 951 953 1006 1011 1034 1045 1071 1114 1130 1138 1164 1179 1210 1213 1288 1294 1295 1337 1367 1402 2397 2623 2802 3055 3071 3074 3089 3125 3130 3149", "structure_Å": "Mo1 0.00 0.00 1.17; C2 0.59 4.68 2.03; H3 1.18 5.29 2.71; C4 1.09 3.45 1.37; H5 2.17 3.20 1.50; C6 0.08 2.35 1.60; H7 0.56 1.62 2.32; C8 -1.15 3.06 1.99; H9 -1.99 2.56 2.47; C10 -0.86 4.47 2.18; H11 -1.50 5.14 2.74; C12 -1.60 -1.02 2.58; H13 -2.66 -1.04 2.33; C14 -0.92 -0.04 3.33; H15 -1.37 0.84 3.77; C16 0.47 -0.40 3.41; H17 1.24 0.13 3.96; C18 0.65 -1.62 2.69; H19 1.55 -2.24 2.68; C20 -0.64 -2.01 2.16; H21 -0.97 -3.09 1.93; H22 1.81 0.38 0.72; H23 -1.71 -0.67 0.02; Mo(s) 1.86 0.70 -1.39; Mo(s) -0.51 -0.68 -1.52; Mo(s) -0.17 2.32 -0.59; Mo(s) -2.55 0.94 -0.69; Mo(s) -0.31 -2.87 0.01; Mo(s) 2.09 -1.46 0.07; Mo(s) 0.16 5.32 0.03; Mo(s) 2.26 3.71 -0.74; Mo(s) -2.17 4.00 0.10"}}, "notes": ["Whatever has over nine atoms other than H is in a wider cell than the rest. Each energy is taken against its own cell's clean slab."], "doubts": ["Some of these results are doubtful; see the notes after them."], "notes_on_the_results": {"doubts": ["MoH2Cp2* has a ring that lies on the slab, and holds its Mo by only one carbon, so it's well on the way to splitting.", "MoHCp2* has a ring that lies on the slab, and holds its Mo by only one carbon, so it's well on the way to splitting.", "On PET-MAD the molecule broke as it landed in 18 of 112 tries, so it probably also has a faster way to split than this one."]}, "run_times": ["a search for a fragment's poses with the learned potential PET-MAD (122 atoms): 1,407 s on 16 vCPUs (AMD EPYC).", "a search for a step's saddles with the learned potential PET-MAD (122 atoms): 1,307 s on 16 vCPUs (Intel Xeon).", "rev-vdW-DF2 search for a saddle and its ends in our DFT code, with the learned potential PET-MAD choosing the steps, 2 runs (122 atoms): 992 to 1,003 s each on 16 vCPUs (AMD EPYC).", "rev-vdW-DF2 relaxation of a slab in our DFT code (99 atoms): 82 s on 16 vCPUs (AMD EPYC).", "rev-vdW-DF2 single point on a slab in our DFT code, with a search for lower electronic states, 3 runs (99 to 122 atoms): 57 to 1,032 s each on 16 vCPUs (AMD EPYC, Intel Xeon).", "r²SCAN+rVV10 single point on a slab in our DFT code, with a search for lower electronic states, 2 runs (99 to 122 atoms): 197 to 578 s each on 16 vCPUs (AMD EPYC, Intel Xeon).", "optB88-vdW single point on a slab in our DFT code, with a search for lower electronic states, 2 runs (99 to 122 atoms): 82 to 90 s each on 16 vCPUs (AMD EPYC).", "RPBE single point on a slab in our DFT code, with a search for lower electronic states, 2 runs (99 to 122 atoms): 51 to 55 s each on 16 vCPUs (AMD EPYC).", "searches for saddles and their ends with a learned potential, and not DFT (122 atoms): 39 s on one shared H100.", "rev-vdW-DF2 force constants of an adsorbate by finite differences in our DFT code, 4 runs (122 atoms): 1,015 to 4,134 s each on 16 vCPUs (AMD EPYC, Intel Xeon)."]}